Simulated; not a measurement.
{"material": "amorphous SiO₂/largely crystalline HfO₂ with an oxide layer of 50% Ga and 50% Po", "family": "dipole layers between amorphous silica and largely crystalline hafnia", "design": {"dopant": "Ga", "codopant": "Po", "share": 50}, "added_cations_1e14_per_cm2": {"Ga": 3.63, "Po": 3.63}, "method": "Learned potentials made this structure. NEP89 quenched the two films, and PET-MAD relaxed them, and then, with every mass set to 25 u, melted the middle of the stack at 5000 K, held it at 3200 K for 4.5 ps, cooled it to 1400 K in 9 ps and then to 100 K, and relaxed it. r²SCAN at 500 eV (PAW, Γ point, dipole correction) then relaxed it for up to 12 steps, towards 0.12 eV/Å. Atoms tagged 0 stayed where the potentials put them, and those tagged 2 moved as one body. The undoped stacks' and crystalline oxides' values were calculated beforehand in the DFT code, with the same PAW files. A threshold shift is the vacuum step of a blank, which is the same stack with a layer of HfO₂, less this stack's.", "check_against_measurements": "This method missed its check: for six elements, differences between mean shifts were 0.32 V off, where 0.25 was allowed and predicting no change gives 0.44. That supports a large change's direction, and not its size. The other quantities are unchecked. No measured shift was compared for Ga. No measured shift was compared for Po.", "limits": "There is no silicon channel, gate metal or fixed charge, and the layer was put at the interface by hand. The potentials have no explicit long-range electrostatics. PET-MAD's energies favour large dipoles more than r²SCAN's do, so it probably exaggerates differences between layers. The slab's free faces can set its gap. The melt's height is fixed by an assumed volume for each oxide, which the added thickness mostly repeats.", "note": "This is one small glass. Its step scatters from glass to glass by 0.6 to 1.2 V, depending on the layer, so only the mean of many is a prediction. A state's shares are as the DFT code divides it among the atoms, and another division would give other shares.", "zero_of_the_shifts": "The blank only adds HfO₂ to HfO₂, which should shift nothing, yet its vacuum step lies 0.26 ± 0.05 V from that of the stack with no layer, for an unknown cause. So the zero of these shifts is unsure by about that much, and those from the blank were mostly more negative than the measured ones.", "threshold_shift_of_all_cells_V": {"mean": -0.516, "standard_error": 0.066, "cells": 127, "mean_from_the_stack_with_no_layer": -0.252}, "r2SCAN": {"vacuum_step_hafnia_less_silica_eV": 1.454, "slab_gap_eV": 1.779, "highest_filled_state_shares": {"O": 0.96, "Si": 0.0, "Hf": 0.04, "Ga": 0.0, "Po": 0.0}, "lowest_empty_state_shares": {"O": 0.49, "Si": 0.01, "Hf": 0.03, "Ga": 0.01, "Po": 0.46}, "threshold_shift_V": -2.25, "largest_force_left_eV_per_angstrom": 0.438, "dopants": {"Ga": {"effective_coordination_number": 4.63, "oxygen_bond_angstrom": 1.924, "share_of_its_oxygens_on_Si": 0.11, "share_of_its_oxygens_on_Hf": 0.79}, "Po": {"effective_coordination_number": 3.71, "oxygen_bond_angstrom": 2.085, "share_of_its_oxygens_on_Si": 0.07, "share_of_its_oxygens_on_Hf": 0.8}}, "Si_O_Si_bridges": 44, "oxygens_on_one_Si": 7, "O_O_bonds": 0}, "structure_from_the_learned_potentials": {"cell_angstrom": [10.5, 10.5, 29.0], "elements": "O Si O O Si O O O Si O O O Si Si O O Si O O Si Si Si O O O O O O O Si Si O O Si O Si Si O Si O O O O O O O Si O O Si O Si O Si O Si O O O Si O O O Si O O Si Si O O O O O O Hf O O Hf O Hf O Hf O O Hf O O O O O O Hf O O Hf Hf O O Hf O Hf O O O O O O Hf Hf Hf O Hf O Hf Hf O Hf O O O O Hf O O O Hf Hf O O Hf O O O Hf O O Hf O O O Hf O O O O O O Ga Po O O O Ga O Po O O O O O Po Po Ga Ga O O", "tags": "1110100111100111100000000110110111001101000010001111101001101001000010112221222212112121221121211111221121111122211211221122122112221211122212211111111111111111111111", "positions_angstrom": [[0.629, 8.674, 12.519], [0.119, 9.783, 13.584], [6.055, 6.242, 8.96], [5.727, 4.44, 7.278], [5.282, 6.918, 11.812], [9.86, 3.636, 5.878], [4.069, 10.345, 7.617], [9.254, 10.092, 18.845], [0.624, 1.837, 11.87], [6.7, 3.752, 9.542], [4.989, 8.129, 12.872], [3.89, 1.062, 5.274], [5.192, 7.603, 6.062], [6.089, 1.137, 10.866], [0.874, 4.779, 9.963], [3.184, 5.803, 9.05], [1.598, 6.081, 9.256], [2.062, 2.992, 5.627], [9.553, 6.292, 6.036], [6.739, 4.906, 8.435], [4.602, 10.347, 6.071], [10.162, 10.208, 6.504], [0.714, 2.523, 7.814], [4.682, 3.587, 5.19], [3.867, 2.398, 7.533], [2.012, 6.402, 15.513], [2.216, 1.887, 12.14], [0.279, 1.008, 5.707], [8.868, 2.268, 8.955], [8.758, 8.895, 9.221], [3.622, 2.554, 5.913], [1.32, 7.317, 10.287], [4.819, 1.941, 11.577], [5.064, 9.717, 12.759], [6.201, 0.14, 6.239], [4.479, 6.776, 8.906], [0.936, 7.229, 11.895], [0.421, 1.488, 10.306], [4.22, 1.172, 8.559], [3.154, 1.05, 9.786], [7.399, 4.626, 5.302], [4.439, 8.884, 5.364], [8.222, 4.952, 7.749], [5.248, 6.187, 5.268], [5.691, 1.142, 9.278], [1.017, 6.368, 7.744], [5.783, 4.693, 5.685], [9.318, 7.638, 8.372], [10.177, 6.101, 11.93], [10.338, 4.646, 11.212], [4.566, 5.61, 12.409], [3.401, 1.119, 11.395], [10.369, 0.745, 12.788], [8.778, 4.847, 6.202], [6.135, 10.199, 11.591], [7.301, 9.563, 6.742], [8.658, 9.953, 5.963], [0.194, 3.385, 12.205], [6.897, 6.609, 11.94], [10.303, 7.266, 7.128], [7.464, 1.939, 11.16], [10.142, 0.188, 8.058], [4.367, 7.405, 7.432], [8.018, 3.027, 10.092], [7.586, 9.566, 8.344], [0.325, 8.695, 6.474], [10.347, 1.604, 8.825], [0.586, 2.57, 6.199], [8.849, 4.238, 10.752], [6.732, 8.081, 6.339], [9.068, 9.233, 10.659], [4.618, 7.491, 10.39], [8.742, 9.452, 21.796], [5.243, 6.73, 21.995], [1.743, 8.204, 23.381], [6.076, 2.991, 19.155], [3.484, 1.808, 23.804], [10.489, 0.367, 22.274], [5.236, 4.2, 21.798], [10.489, 5.616, 22.281], [6.682, 1.764, 15.673], [5.245, 8.203, 23.385], [7.007, 0.397, 20.132], [3.452, 0.582, 20.223], [6.99, 0.366, 22.282], [0.1, 1.141, 20.199], [6.988, 1.805, 23.81], [6.982, 5.635, 20.024], [10.493, 9.499, 23.748], [1.74, 6.729, 21.993], [1.428, 3.244, 18.87], [8.755, 5.439, 18.932], [1.739, 1.48, 21.989], [9.306, 9.242, 14.35], [8.737, 2.952, 23.386], [1.667, 5.15, 19.266], [10.404, 5.731, 20.158], [2.924, 4.979, 17.553], [8.775, 8.079, 15.878], [8.442, 7.697, 18.072], [1.737, 2.951, 23.382], [6.996, 9.499, 23.758], [6.547, 4.43, 14.646], [9.605, 6.321, 15.068], [3.492, 7.06, 23.804], [5.262, 3.958, 16.974], [7.164, 6.951, 15.044], [5.162, 1.22, 19.442], [3.35, 5.712, 14.005], [3.157, 3.179, 16.728], [10.489, 1.805, 23.806], [3.49, 5.616, 22.28], [8.742, 6.73, 21.994], [7.421, 9.57, 18.342], [3.345, 7.08, 16.991], [8.739, 1.482, 21.992], [1.866, 1.352, 19.225], [2.0, 7.198, 18.553], [3.495, 9.502, 23.756], [10.494, 7.057, 23.809], [10.498, 5.504, 17.738], [7.263, 3.04, 17.249], [5.248, 9.45, 21.8], [5.24, 1.478, 21.996], [3.685, 2.07, 18.29], [8.744, 8.203, 23.382], [6.99, 5.615, 22.283], [7.486, 5.118, 17.332], [5.462, 10.427, 14.148], [3.49, 0.366, 22.279], [6.98, 4.248, 23.759], [1.746, 9.451, 21.795], [3.568, 5.343, 20.098], [5.237, 2.954, 23.384], [8.723, 3.41, 18.923], [7.815, 1.194, 17.889], [5.301, 4.958, 19.168], [8.731, 4.202, 21.801], [6.994, 7.056, 23.81], [1.737, 4.2, 21.799], [8.752, 1.546, 19.684], [10.482, 4.248, 23.755], [3.486, 4.251, 23.756], [9.055, 3.22, 16.162], [4.559, 6.492, 15.35], [3.656, 3.82, 14.663], [0.141, 8.621, 16.809], [6.004, 5.694, 16.239], [7.886, 5.698, 13.609], [5.478, 10.403, 17.94], [1.185, 10.26, 14.711], [7.22, 9.396, 16.352], [5.643, 0.102, 16.038], [1.221, 3.764, 15.625], [0.252, 8.464, 18.887], [3.29, 8.977, 16.44], [2.057, 6.482, 12.721], [5.184, 6.555, 17.858], [4.172, 1.555, 15.682], [1.5, 1.404, 16.86], [0.05, 2.105, 15.483], [5.325, 2.521, 14.262], [1.719, 9.869, 16.448], [0.478, 5.514, 16.001], [1.564, 9.977, 18.426], [3.613, 10.218, 12.159]]}, "structure_after_r2SCAN": {"cell_angstrom": [10.5, 10.5, 29.0], "elements": "O Si O O Si O O O Si O O O Si Si O O Si O O Si Si Si O O O O O O O Si Si O O Si O Si Si O Si O O O O O O O Si O O Si O Si O Si O Si O O O Si O O O Si O O Si Si O O O O O O Hf O O Hf O Hf O Hf O O Hf O O O O O O Hf O O Hf Hf O O Hf O Hf O O O O O O Hf Hf Hf O Hf O Hf Hf O Hf O O O O Hf O O O Hf Hf O O Hf O O O Hf O O Hf O O O Hf O O O O O O Ga Po O O O Ga O Po O O O O O Po Po Ga Ga O O", "tags": "1110100111100111100000000110110111001101000010001111101001101001000010112221222212112121221121211111221121111122211211221122122112221211122212211111111111111111111111", "positions_angstrom": [[0.631, 8.825, 12.454], [0.159, 10.007, 13.479], [6.041, 6.222, 8.982], [5.727, 4.44, 7.278], [5.307, 7.092, 11.733], [9.86, 3.636, 5.878], [4.069, 10.345, 7.617], [9.233, 10.655, 18.695], [0.661, 2.027, 11.815], [6.693, 3.737, 9.522], [4.759, 8.222, 12.819], [3.89, 1.062, 5.274], [5.192, 7.603, 6.062], [6.065, 1.134, 10.885], [0.839, 4.868, 9.948], [3.176, 5.833, 9.09], [1.59, 6.148, 9.26], [2.062, 2.992, 5.627], [9.553, 6.292, 6.036], [6.739, 4.906, 8.435], [4.602, 10.347, 6.071], [10.162, 10.208, 6.504], [0.714, 2.523, 7.814], [4.682, 3.587, 5.19], [3.867, 2.398, 7.533], [2.043, 7.203, 15.294], [2.248, 2.125, 12.081], [0.279, 1.008, 5.707], [8.858, 2.249, 8.946], [8.746, 8.883, 9.228], [3.622, 2.554, 5.913], [1.277, 7.444, 10.196], [4.816, 2.003, 11.538], [4.879, 9.846, 12.802], [6.201, 0.14, 6.239], [4.479, 6.776, 8.906], [0.86, 7.382, 11.803], [0.483, 1.619, 10.268], [4.22, 1.172, 8.559], [3.128, 1.124, 9.751], [7.399, 4.626, 5.302], [4.439, 8.884, 5.364], [8.222, 4.952, 7.749], [5.248, 6.187, 5.268], [5.684, 1.108, 9.285], [1.017, 6.368, 7.744], [5.783, 4.693, 5.685], [9.318, 7.638, 8.372], [10.085, 6.258, 11.815], [10.285, 4.774, 11.175], [4.624, 5.774, 12.339], [3.37, 1.248, 11.355], [10.367, 0.928, 12.648], [8.778, 4.847, 6.202], [6.028, 10.224, 11.66], [7.301, 9.563, 6.742], [8.658, 9.953, 5.963], [0.192, 3.554, 12.193], [6.907, 6.95, 11.9], [10.303, 7.266, 7.128], [7.458, 1.918, 11.141], [10.142, 0.188, 8.058], [4.367, 7.405, 7.432], [8.009, 3.015, 10.085], [7.586, 9.566, 8.344], [0.325, 8.695, 6.474], [10.347, 1.604, 8.825], [0.586, 2.57, 6.199], [8.826, 4.253, 10.718], [6.732, 8.081, 6.339], [9.082, 9.262, 10.646], [4.638, 7.626, 10.302], [8.699, 9.965, 21.533], [5.2, 7.242, 21.732], [1.7, 8.716, 23.118], [6.106, 3.484, 18.965], [3.442, 2.32, 23.542], [10.446, 0.88, 22.012], [5.193, 4.713, 21.535], [10.446, 6.129, 22.018], [6.214, 2.261, 15.634], [5.202, 8.715, 23.122], [6.962, 0.932, 19.882], [3.411, 1.094, 19.989], [6.948, 0.878, 22.019], [0.037, 1.872, 19.937], [6.945, 2.318, 23.547], [7.005, 6.149, 19.809], [10.45, 10.011, 23.485], [1.698, 7.242, 21.73], [1.631, 3.862, 18.426], [8.739, 6.006, 18.688], [1.696, 1.992, 21.726], [9.316, 9.579, 14.22], [8.694, 3.465, 23.123], [1.638, 5.799, 19.016], [10.371, 6.272, 19.904], [2.803, 5.738, 17.231], [8.745, 8.513, 15.787], [8.497, 8.192, 17.979], [1.694, 3.464, 23.119], [6.953, 10.012, 23.495], [6.469, 4.848, 14.634], [9.61, 6.738, 14.818], [3.449, 7.572, 23.542], [5.124, 4.561, 16.938], [7.157, 7.395, 14.883], [5.132, 1.727, 19.26], [3.424, 6.375, 13.903], [3.014, 3.829, 16.71], [10.446, 2.317, 23.543], [3.447, 6.129, 22.017], [8.698, 7.242, 21.731], [7.393, 10.146, 18.089], [3.372, 7.749, 16.926], [8.696, 1.995, 21.729], [1.828, 1.935, 19.106], [1.992, 7.836, 18.427], [3.452, 10.014, 23.493], [10.451, 7.569, 23.546], [10.488, 6.149, 17.486], [7.18, 3.546, 16.982], [5.205, 9.962, 21.537], [5.198, 1.991, 21.733], [3.682, 2.523, 18.056], [8.7, 8.716, 23.119], [6.947, 6.127, 22.02], [7.455, 5.646, 17.09], [5.176, 10.611, 14.157], [3.447, 0.878, 22.016], [6.937, 4.76, 23.496], [1.704, 9.963, 21.532], [3.508, 5.855, 19.853], [5.194, 3.466, 23.121], [8.722, 3.961, 18.566], [7.789, 1.734, 17.629], [5.306, 5.446, 19.099], [8.688, 4.714, 21.538], [6.951, 7.568, 23.547], [1.694, 4.713, 21.536], [8.668, 2.156, 19.443], [10.439, 4.76, 23.492], [3.442, 4.763, 23.493], [8.881, 3.555, 15.704], [4.586, 7.163, 15.306], [3.635, 4.53, 14.67], [0.132, 9.171, 16.688], [5.912, 6.234, 16.198], [7.874, 6.033, 13.62], [5.43, 10.87, 17.762], [1.266, 10.544, 14.514], [7.322, 9.784, 16.195], [4.811, 0.549, 15.965], [1.146, 4.366, 15.456], [0.183, 9.076, 18.775], [3.352, 9.766, 16.339], [1.974, 6.558, 12.573], [5.129, 7.122, 17.81], [3.717, 2.118, 15.403], [1.19, 1.893, 16.658], [0.05, 2.688, 15.156], [5.085, 3.1, 14.184], [1.581, 10.451, 16.334], [0.589, 6.175, 15.786], [1.529, 10.572, 18.307], [3.472, 10.325, 12.088]]}, "run_times": ["melt and quench of 2 cells with the learned potential PET-MAD, 64 runs (166 atoms): 2,006 to 6,921 s each on 4 vCPUs (AMD EPYC, Intel Xeon).", "r²SCAN relaxation, 128 runs (166 atoms): 451 to 1,874 s each on 16 vCPUs (AMD EPYC, Intel Xeon).", "HSE06 single point, 4 runs (166 atoms): 658 to 1,834 s each on 16 vCPUs (AMD EPYC, Intel Xeon)."]}